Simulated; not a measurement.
{"defect": "a vacancy of O", "place": "2.2 Å into the amorphous HfO₂ from interface 2, monolayer WS₂ over amorphous HfO₂", "stack": "amorphous HfO₂ on monolayer WS₂", "series": ["the O vacancy in a stack of amorphous HfO₂ on monolayer WS₂, by its depth at interface 2, monolayer WS₂ over amorphous HfO₂"], "model": "The clean cell has 198 atoms and is 12.7 × 11.0 Å in the plane. It repeats 6 Å of monolayer WS₂ and 13 Å of amorphous HfO₂, with no vacuum. The periodic stack alternates unstrained monolayer WS₂ with amorphous HfO₂, whose outermost O atoms are 11 Å apart, across van der Waals gaps. One S atom has a weak bond of 2.9 Å to an exposed Hf. The oxide's faces have 2.9 hydroxyl groups per nm². The oxide was melted and quenched alone, between flat walls, on the learned potential NEP89, and then annealed on the learned potential PET-MAD, while a restraint kept the film from polarising along the normal. This one was chosen from 8 that r²SCAN+rVV10 relaxed, by their energies, gaps, built-in fields and odd coordinations. It was made with Mo, of which W then replaced all. r²SCAN+rVV10 aged it by keeping whichever of 294 local disturbances lowered it without ordering the glass further, and relaxed its atoms and its period. It is one model of many possible local structures.", "method": "Plane-wave PAW DFT in our DFT code, with waves that fade out about a cutoff of 510 eV and end at 561, the one k-point (¼, ¼, ¼) and 0.01 eV of Gaussian smearing. The meta-GGA r²SCAN and the screened hybrid HSE06 each relaxed all the atoms, at a fixed lattice. In this stack r²SCAN has rVV10 and HSE06 has D3(BJ), and the others have no dispersion. In the model that corrects for periodic images, the sheet has its bulk crystal's permittivities over one layer's spacing, and a further 0.6 Å of vacuum, with smoothed edges, parts it from the insulator on each side. That width was fitted to the far atoms' potentials in 58 charged states of such stacks with glasses, and in five with h-BN. The learned potential PET-MAD, which knows no charge, relaxed 36 starts near this site and proposed 10 forms. Rough neutral single points, and then the relaxed states' orbitals, suggested which charges could be stable with the Fermi level between about -1.3 and 3.7 eV on HSE06's scale below. No charge past ±4 was tried, nor past ±2 in a cell that differs from the clean one only by an O atom or an added H. r²SCAN relaxed the likeliest forms, and some that were built by rule, with the charge +2, +1 or 0. In each charge that it held, it also relaxed any new form among the lowest two that another learned potential found from those forms and 32 or more distortions. That search had two rounds, whose starts and forms are counted together, repeats included. The second had more and other distortions, and handed up to twice as many forms to r²SCAN. HSE06 relaxed the lowest of them and further starts, with the charge +2 or 0. Each charge's lowest state was then solved again, in every functional, with a free spin and a search for lower electronic states. A charge counts only if it stays at the defect. Its periodic images are removed by this study's own solution of Komsa and Pasquarello's model, with a Gaussian charge and a fitted dipole between layers of calculated permittivity, lined up at the far atoms. As a check, HSE06 relaxed each state again in a cell of twice the area, without that search. A layer's band edges are calculated apart, in the same functional on a k-mesh, and lined up by the potential at its inner atoms. They are the bulk material's, and lack a thin layer's confinement, though a monolayer's are those of the lone sheet. A crystal's have r²SCAN's shift from spin–orbit coupling, which nothing else has, and a glass's lie in the tails of its bands. No energy has vibrations or temperature.", "known_errors": "Against 10 measured levels of dangling bonds at Si and SiC under SiO₂, HSE06 was 0.58 eV off on average (28% of the gap). That failed our check, as it did no better between like cases than predicting no change. On Si its +1/0 levels were on average 0.31 eV too low (28%), and its 0/−1 levels 0.13 eV too high (12%). On SiC those of a C adatom over a second-layer C, which may not be the measured centre, were 2.01 eV too high (62%). Against 46 measured levels of main-group defects in bulk crystals, placed in the middle of such stacks' channels, HSE06 gave a value for 43, and was 0.13 eV off on average (7% of the gap). That missed our marks, but beat predicting no change between like cases. Against 24 measured levels of transition metals placed likewise, HSE06 was 0.18 eV off on average (13% of the gap). That passed our check. Against 9 measured levels in insulators, which are less surely assigned, HSE06 gave a value for 7, and was 0.54 eV off on average (8% of the insulator's calculated gap), mostly too low. That missed our marks, but beat predicting no change between like cases. Against 36 measured valence offsets at insulators, HSE06 was 0.73 eV off on average (36% of their size), mostly too low. That missed our marks, but beat predicting no change between like cases. HSE06's isotropic hyperfine couplings were a median of 22% from 9 measured ones. That missed our marks, but beat predicting no change between like cases. A 4×4 k-mesh moved r²SCAN's formation energies of seven defects by up to 0.03 eV (about 1%) in a stack on Si that is 12 Å wide, and a Si vacancy's by 0.18 eV (about 5%) in one of 11 Å. The search for forms had one round unless the method says two, and it can miss a lower one, above all in a glass. After one round, a harder search put some charge over 0.1 eV lower in r²SCAN in 18 of 70 random defects, by 0.55 eV on average (19% of those formation energies) and up to 1.3. After two, a third round did so in 8 of 50 others, by 0.47 eV on average (23% of those formation energies) and up to 1.0. A state with fewer than two unpaired electrons had our DFT code's light search for lower electronic states, and its standard one lowered none of 180 such states. In 139 defects, VASP's r²SCAN levels on the same structures differed by 0.02 eV on average (0.8% of the first layer's HSE06 gap).", "notes": ["No vacancy was annealed. An ionic glass can close up around an ionised one, so charge +2 may reach lower forms, which would raise its levels. In two bulk cells of amorphous IGZO, anneals gained 0.5 to 0.9 eV, though much of that may have been the glass's own ageing.", "None of the other charges that were tried gave HSE06 a deep level in that range. This cell can't show a shallow level.", "The defect may have further levels in its own layer's wider gap, since a charge whose orbital lies in the bands of monolayer WS₂ can't be kept on it here."], "conventions": "Edges, levels and orbitals count from each functional's own valence edge of monolayer WS₂, where that layer comes nearest to the defect. A formation energy has the Fermi level there, and exchanges atoms with O₂ molecules. Atoms keep their numbers in the clean stack. The near atoms' places count from the defect's centre, with z across the layers. Each is at its periodic image nearest that, so a bond may cross the cell's edge. An IAO charge is an atom's charge in our DFT code's intrinsic atomic orbitals.", "the_site_in_the_clean_stack_in_HSE06": {"atoms": [{"atom": "O146", "bonds_angstrom": ["Hf 2.032", "Hf 2.104", "Hf 2.165"], "bond_angles_degrees": [92.3, 93.5, 156.7], "iao_charge": -0.76}], "distances_between_its_neighbours_angstrom": [3.06, 3.08, 4.05]}, "band_edges_eV": {"HSE06": {"monolayer WS₂": {"valence": 0.0, "conduction": 2.07}, "amorphous HfO₂": {"valence": -1.33, "conduction": 4.22}}, "HISS": {"monolayer WS₂": {"valence": 0.0, "conduction": 2.15}, "amorphous HfO₂": {"valence": -1.77, "conduction": 4.58}}, "TASK": {"monolayer WS₂": {"valence": 0.0, "conduction": 1.78}, "amorphous HfO₂": {"valence": -0.76, "conduction": 4.55}}, "r²SCAN": {"monolayer WS₂": {"valence": 0.0, "conduction": 1.71}, "amorphous HfO₂": {"valence": -0.85, "conduction": 3.56}}}, "lowest held charges as the Fermi level rises through the gap of monolayer WS₂": {"HSE06": ["+2"], "HISS": ["+2"], "TASK": ["+2"], "r²SCAN": ["+2"]}, "charge_states": [{"charge": "+2", "formation_energy_eV": {"HSE06": 0.1, "HISS": -0.1, "r²SCAN": 0.94}, "in_HSE06": {"net_spin_moment_mu_B": 0, "atoms": [{"atom": "Hf82", "bonds_angstrom": {"O103": 1.998, "O131": 2.048, "O142": 2.07, "O136": 2.095, "O125": 2.177, "O189": 2.295}, "iao_charge": 1.55, "iao_charge_in_the_clean_stack": 1.57}, {"atom": "Hf66", "bonds_angstrom": {"O135": 2.009, "O119": 2.019, "O154": 2.049, "O149": 2.05, "O133": 2.094, "O184": 2.368}, "iao_charge": 1.49, "iao_charge_in_the_clean_stack": 1.5}, {"atom": "Hf68", "bonds_angstrom": {"O125": 2.042, "O165": 2.054, "O177": 2.087, "O149": 2.104, "O184": 2.116, "O103": 2.149}, "iao_charge": 1.53, "iao_charge_in_the_clean_stack": 1.52}, {"atom": "Hf80", "bonds_angstrom": {"O187": 1.952, "O164": 2.05, "O182": 2.078, "O112": 2.13, "O188": 2.22, "O163": 2.292}, "iao_charge": 1.56, "iao_charge_in_the_clean_stack": 1.58}, {"atom": "O142", "bonds_angstrom": {"Hf81": 2.056, "Hf82": 2.07, "Hf49": 2.241}, "bond_angles_degrees": [94.1, 97.6, 102.4], "iao_charge": -0.77, "iao_charge_in_the_clean_stack": -0.79}], "distances_across_the_defect_angstrom": {"Hf82–Hf68": 3.32, "Hf66–Hf68": 3.33, "Hf82–Hf66": 4.62}, "new_bonds_angstrom": {"Hf49–O142": 2.24}, "broken_bonds_angstrom": {"Hf80–O142": 2.99}, "largest_move_of_a_host_atom_angstrom": {"within 5 Å": 0.81, "beyond": 0.57}, "included_correction_for_periodic_images_eV": 0.19, "near_atoms_angstrom": {"O103": [-1.24, 0.05, -1.21], "O149": [0.97, 1.79, 0.45], "Hf68": [-0.92, 2.04, -0.45], "Hf66": [2.06, 0.6, -0.83], "Hf82": [-2.15, -0.97, 0.25], "O135": [2.04, -1.4, -0.75], "O136": [-0.69, -2.45, 0.48], "O184": [0.35, 1.64, -2.1], "O125": [-2.31, 1.14, 0.74], "Hf64": [-0.85, 0.11, -3.21], "O164": [0.18, -1.67, -2.91], "O119": [2.27, 0.39, -2.82], "Hf76": [1.39, -3.38, -0.19], "O142": [-2.73, -2.26, -1.27], "S16": [0.46, -1.35, 3.69], "O165": [-0.24, 3.96, -0.2], "O133": [2.87, 2.47, -1.31], "O154": [4.01, 0.37, -0.24], "O177": [-1.88, 3.15, -1.93], "O131": [-4.15, -0.57, 0.11], "Hf81": [-2.07, -3.94, -0.29], "O189": [-3.36, -2.77, 1.01], "O188": [-2.16, -1.37, -3.74], "Hf80": [-1.0, -3.24, -3.5], "Hf49": [-4.93, -2.27, -0.81], "O163": [-2.09, -4.85, -2.28], "O187": [-0.46, -2.93, -5.35], "O182": [0.13, -4.97, -3.7], "O112": [-2.81, -3.79, -4.48]}}, "change of HSE06's formation energy in a cell of twice the area, eV": 0.03}], "to_add_to_HSE06's_formation_energies_eV": {"with O from amorphous HfO₂ that is in equilibrium with the element Hf": -5.25}, "charges_tried_and_not_held": {"HSE06": {"0": "an electron lay in the stack's own empty states, wholly or in part"}, "r²SCAN": {"+1": "an electron lay in the stack's own empty states, wholly or in part", "0": "an electron lay in the stack's own empty states, wholly or in part"}}, "agreement_of_the_functionals": {"formation_energies_of_one_sign": "0 of 1"}, "run_times": ["r²SCAN relaxation in our DFT code, 9 runs (197 to 198 atoms): 143 to 1,221 s each on 16 vCPUs (AMD EPYC, Intel Xeon 6975P-C, Intel Xeon Platinum 8488C).", "search of the defect's forms with the learned potential PET-MAD, 2 runs (197 atoms): 213 to 240 s each on 16 vCPUs (AMD EPYC).", "r²SCAN single point with a search for lower states in our DFT code, 2 runs (197 to 198 atoms): 217 to 462 s each on 16 vCPUs (AMD EPYC, Intel Xeon).", "r²SCAN rough single points on the proposed forms in our DFT code, 2 runs (197 atoms): 55 to 117 s each on 16 vCPUs (AMD EPYC, AMD EPYC 9755).", "relaxations with a learned potential, and not DFT, 2 runs (197 atoms): 7 to 11 s each on one shared H100.", "HSE06 relaxation in our DFT code, 3 runs (197 to 198 atoms): 1,190 to 4,918 s each on 16 vCPUs (AMD EPYC, Intel Xeon, Intel Xeon Platinum 8488C).", "HSE06 single point with a search for lower states in our DFT code (198 atoms): 57 s on one H200.", "HSE06 relaxation in our DFT code, 2 runs (197 to 395 atoms): 14 to 69 s each on one H100.", "HSE06 single point with a search for lower states in our DFT code (197 atoms): 55 s on one H100.", "HISS single point with a search for lower states in our DFT code, 2 runs (197 to 198 atoms): 74 to 91 s each on one H100.", "TASK single point with a search for lower states in our DFT code (197 atoms): 28 s on one H100.", "TASK single point with a search for lower states in our DFT code (198 atoms): 602 s on 16 vCPUs (AMD EPYC).", "r²SCAN relaxation in our DFT code (198 atoms): 21 s on one H100.", "HSE06 relaxation in our DFT code (396 atoms): 54 s on one H200."]}